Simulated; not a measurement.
{"formula": "CoCrSbO6", "space_group": "P4_2nm", "property": "lattice thermal conductivity", "of": {"temperature_K": 600}, "method": {"name": "the phonons' Boltzmann equation with three-phonon, four-phonon and isotope scattering but none by spins, and wave-like tunnelling between branches, on forces from r²SCAN+U", "program": "The DFT code, phono3py 4.13 and FourPhonon 1.3, with our own scripts for the force constants", "known_error": "In our test of r²SCAN near 300 K on 44 crystals that are bonded in three dimensions, it lay typically 13% above single crystals' measured values and 50% above polycrystals', and one in ten was off by a factor of 2. None of those was a metal or a magnet, or held hydrogen."}, "notes": ["The crystal is taken as perfectly ordered, and any mixing of its elements on one kind of site, as in a solid solution, would usually lower the conductivity, and greatly if their masses differ widely.", "The conductivity is a mean over directions, for the perfect lattice as it is at 0 K, whether or not that survives to this temperature.", "The force constants were fitted to the forces in 40 randomly displaced supercells, with Born charges found by perturbation theory with PBEsol+U, on the crystal as relaxed in that, with a U of 3.32 eV on Co and 2.8 eV on Cr.", "The strongest bonds set the cubic forces' share, which says little of a loosely held atom.", "The carriers' medians are weighted by the heat that each mode carries, and that of the free path needn't be the product of the other two. These medians follow whichever modes still carry the heat, so more scattering can raise them.", "Branches are counted from the lowest at each wavevector.", "The phonons' mesh has 405 wavevectors, and a listed mode's share of the heat is that of all its equivalent wavevectors together. The modes nearest Γ also stand for the longer waves that the mesh misses, so their shares, and those of the lowest frequencies, depend on the mesh.", "Tunnelling between branches is in the conductivity, and is left out of the shares of the heat and of the medians.", "The heat capacity and the diffusivity too are the vibrations' alone.", "Wavevectors q are in the reciprocal axes of the conventional cell.", "The values leave out spin–orbit coupling.", "The remaining notes are on the crystal's structure and ground state.", "r²SCAN+U can choose the wrong magnetic order, or give one to a crystal that really has none."], "structure": {"cell": {"a": 4.482, "c": 8.942}, "sites": [["Co", "2a", 0, 0, 0], ["Cr", "2a", 0, 0, 0.3331], ["Sb", "2a", 0, 0, 0.6657], ["O", "4c", 0.1886, 0.1886, 0.1666], ["O", "4c", 0.1995, 0.1995, 0.8372], ["O", "4c", 0.1979, 0.1979, 0.4956]], "relaxed_in": "r²SCAN+U (U = 2.3 eV on Co and 1 eV on Cr)", "starting_structure": "a calculated one from the Alexandria database"}, "values": {"conductivity_W_per_m_K": 9.3, "conductivity_by_axis_W_per_m_K": {"a": 8.9, "b": 8.9, "c": 10}, "isotopically_pure_conductivity_W_per_m_K": 9.4, "conductivity_in_100_nm_grains_W_per_m_K": 6.9, "conductivity_by_axis_within_one_100_nm_grain_W_per_m_K": {"a": 6.8, "b": 6.8, "c": 7.0}, "frequency_below_which_heat_is_carried_in_100_nm_grains_cm-1": {"50%": 123, "90%": 306}, "percent_of_heat_by_the_lowest_three_branches_in_100_nm_grains": 59, "lattice_thermal_diffusivity_mm2_per_s": 2.5, "isochoric_heat_capacity_MJ_per_m3_K": 3.76, "heat_carriers": {"median_free_path_nm": 24, "median_speed_km_per_s": 4.0, "median_lifetime_ps": 5.1, "percent_of_heat_capacity_that_carries_half_the_heat": 1.0}, "frequency_below_which_heat_is_carried_cm-1": {"50%": 100, "90%": 277}, "percent_of_heat_by_frequency_cm-1": {"0 to 50": 14, "50 to 100": 37, "100 to 150": 22, "150 to 200": 11, "200 to 250": 3, "250 to 300": 4, "300 to 350": 3, "over 350": 5}, "percent_of_heat_by_branch": {"1": 29, "2": 18, "3": 21, "4": 4, "5": 8, "6": 2, "7 to 54": 17}, "modes_that_carry_the_most_heat": [{"branch": 3, "at": "q = (0, 0, 1/5)", "equivalent_wavevectors": 2, "frequency_cm-1": 65, "speed_km_per_s": 8.7, "lifetime_ps": 36, "percent_of_heat": 5.8}, {"branch": 3, "at": "q = (1/9, 0, 0)", "equivalent_wavevectors": 4, "frequency_cm-1": 57, "speed_km_per_s": 6.7, "lifetime_ps": 18, "percent_of_heat": 4.0}, {"branch": 1, "at": "q = (1/9, 0, 1/5)", "equivalent_wavevectors": 8, "frequency_cm-1": 47, "speed_km_per_s": 4.2, "lifetime_ps": 26, "percent_of_heat": 3.8}, {"branch": 3, "at": "q = (1/9, 0, 1/5)", "equivalent_wavevectors": 8, "frequency_cm-1": 85, "speed_km_per_s": 7.4, "lifetime_ps": 8.1, "percent_of_heat": 3.7}, {"branch": 1, "at": "q = (1/9, 0, 0)", "equivalent_wavevectors": 4, "frequency_cm-1": 34, "speed_km_per_s": 4.1, "lifetime_ps": 31, "percent_of_heat": 2.7}, {"branch": 1, "at": "q = (2/9, 1/9, 1/5)", "equivalent_wavevectors": 16, "frequency_cm-1": 73, "speed_km_per_s": 4.6, "lifetime_ps": 8.6, "percent_of_heat": 2.2}, {"branch": 2, "at": "q = (1/9, 1/9, 1/5)", "equivalent_wavevectors": 8, "frequency_cm-1": 68, "speed_km_per_s": 4.9, "lifetime_ps": 12, "percent_of_heat": 2.1}, {"branch": 2, "at": "q = (1/9, 0, 1/5)", "equivalent_wavevectors": 8, "frequency_cm-1": 58, "speed_km_per_s": 5.4, "lifetime_ps": 8.5, "percent_of_heat": 2.0}], "heat_capacity_weighted_anharmonic_linewidth_percent_of_frequency": 2.0, "cubic_forces_at_classical_thermal_displacements_percent_of_harmonic": 18, "four_phonon_percent_of_heat_carrying_phonons_scattering": 4, "tunnelling_percent_of_conductivity": 7}, "ground_state": {"method": "r²SCAN+U", "program": "dft", "energy_above_hull_meV_per_atom": 54, "magnetic_order": "antiferromagnetic"}, "notes_on_the_results": {"notes": ["The forces are those of the antiferromagnetic state that was calculated, at 0 K. Its spins or orbitals then have less symmetry than the crystal, so the fit averages the force constants over their domains, and misses the harmonic forces by 2.3%. Heat that the spins carry is left out, and so is their scattering of phonons. That scattering would lower the lattice's part, above all where the spins are disordered. In our test at 300 K, MnF₂, MnO and MnTe, and NiO and Fe₂O₃ with a U, came out at 0.7 to 1.4 times their measured conductivities, but Cr₂O₃ at 3.4 times.", "The conductivity would be 4% higher without four-phonon scattering, and unchanged in the relaxation-time approximation.", "Our own correction for the longest sound waves, which phono3py's mesh samples poorly, gives 13% of the conductivity.", "The grains' walls are taken to scatter every phonon. The conductivity in grains includes 0.64 W/(m K) of tunnelling, which was calculated again with the walls' scattering added to the modes' widths. The values by axis within one grain include tunnelling.", "Tunnelling isn't calculated again for the mean values without four-phonon scattering and with one isotope of each element, but is held at 0.63 W/(m K).", "By the fitted force constants, the lowest optical mode at Γ is 123 cm⁻¹, moving the atoms mostly perpendicular to c, with 74% of its kinetic energy on Sb and 11% on Cr; and the lowest mode of the waves that double the cell, at Z, is 66 cm⁻¹, moving the atoms mostly perpendicular to c, with 47% of its kinetic energy on Sb, 23% on O, 15% on Cr and 15% on Co. A mode can be low because its atoms are heavy, so these shares needn't show which atom is held most loosely.", "A separate calculation of its harmonic spectrum, by frozen waves, found no imaginary mode at its own wavevectors.", "The remaining notes are on the crystal's structure and ground state.", "In our tests on oxides of tetravalent or pentavalent Cr, so narrow a gap in r²SCAN with a U was typically a quarter of HSE06's. So it may be several times too narrow, though the only one that we could set against measurement was too wide."]}, "run_times": {"this_property": ["Drawing of randomly displaced supercells: 3 s on 4 vCPUs (Intel Xeon).", "r²SCAN+U single point, 44 runs (spin-polarised): from 59 s (108 atoms, 6 k-points) to 12 min (180 atoms, 12 k-points) on 16 vCPUs, summing to 2.9 h.", "PBEsol+U single point, 2 runs (36 atoms, 32 k-points, spin-polarised): 15 to 26 s each on 4 vCPUs (AMD EPYC).", "PBEsol+U single point, 2 runs (36 atoms, spin-polarised): 25 s (147 k-points) and 33 s (6×6×6 k-mesh) on 16 vCPUs.", "PBEsol+U search for the lowest filling of the orbitals (36 atoms, 9 k-points, spin-polarised, light settings): 7.2 min on 4 vCPUs (AMD EPYC).", "PBEsol+U relaxation (36 atoms, 75 k-points, spin-polarised, 7 steps): 34 s on 16 vCPUs (AMD EPYC).", "PBEsol+U single point with band energies, 2 runs (36 atoms, 147 k-points, spin-polarised): 38 s (bands at 18 k-points) and 50 s (bands at 40 k-points) on 16 vCPUs (AMD EPYC).", "PBEsol+U DFPT permittivity and Born charges with their ground state (36 atoms, 147 k-points, further k-points of its own for the field's response, spin-polarised): 2.6 min on 16 vCPUs (AMD EPYC).", "phono3py and FourPhonon, phonon Boltzmann transport with three-phonon scattering and randomly sampled four-phonon processes, after a fit of force constants to given forces (18 atoms, 405 three-phonon q-points): 3.0 min on 16 vCPUs (AMD EPYC).", "Together these used 49 vCPU-hours."]}}